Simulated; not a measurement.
{"material": "amorphous La₀.₉Sc₀.₁O₁.₀₉N₀.₂₇ on 4H-SiC", "family": "amorphous insulators on GaN and silicon carbide", "design": {"channel": "4H-SiC", "host": "La", "guest": "Sc", "share": 0.1, "nitrogen": 0.2}, "what": "one periodic stack of partly crystallised La₀.₉Sc₀.₁O₁.₀₉N₀.₂₇ and 4H-SiC(0001), with two interfaces", "formula": "La35Sc4C120H24N13O51Si120", "method": "Quenched from the melt with the learned potential PET-MAD, and partly relaxed in r²SCAN with the channel's inner planes held. The barriers use this stack's line-up, HSE06 edges for the channel, and dielectric-dependent PBE0 edges for the vibrating glass. The channel is two mirrored halves, whose backs are capped with hydrogen and face each other across a gap.", "check_against_measurements": {"summary": "Barriers for holes were compared with 18 photoemission values from three groups, mostly of simple oxides on GaN. A change of insulator within one group's values was 0.63 eV off, against 1.03 eV for predicting no change, but among the metal oxides alone it was hardly better than predicting no change. Barriers for electrons failed the same check (1.6 eV off, no better than no change), and oxynitrides, the interface's own dipole and the other properties are unchecked.", "properties": {"barrier for holes": {"bar": "missed, with an error in a change of 0.63 eV, where 0.5 was allowed and predicting no change gives 1.03", "least_change_taken_as_resolved": "0.65 eV"}}, "failed": {"barrier for electrons": "an error in a change of 1.63 eV, against a bar of 0.50 and 1.60 for predicting no change"}}, "known_limit": "Against 12 measured cases on GaN and SiC, ten of this method's conduction edges were within about 0.8 eV, as often high as low. MgO's was about 3 eV too low, and that of an oxide of Al and Ti 1.5 eV too high. So a change in the barrier for electrons between insulators was no better than predicting none.", "caveats": ["By our own rule, a cell is partly crystallised if its cations' strongest Bragg peak is over half a perfect crystal's. Glassy ones have 0.15 to 0.4 of it, and some lie between.", "The hybrid's gaps of these glasses can miss those of real films by about 2 eV either way. Silica's is 9.9 eV against a measured 8.9 (Afanas'ev and Stesmans, 2000), and MgO's barriers on GaN are 2.3 eV for holes and 0.1 for electrons, against a measured 1.2 and 2.8 (Supardan and colleagues, 2019)."], "quench_ps": 13.8, "partly_crystallised": true, "strongest_bragg_peak_of_the_cations": 0.509, "barriers_ev": {"electrons": 0.442, "holes": -0.1}, "r2scan_gap_at_one_k_point_ev": 0.964, "largest_force_left_ev_angstrom": 0.335, "structure_from_learned_potential": {"lattice_angstrom": [[9.228, 5.328, 0.0], [-9.228, 5.328, 0.0], [0.0, 0.0, 49.124]], "sites_fractional": [["Si", 0.0036, 0.5014, 0.5585], ["Si", 0.1651, 0.8337, 0.5595], ["Si", 0.9994, 0.0019, 0.5589], ["Si", 0.1698, 0.3315, 0.5593], ["Si", 0.3325, 0.6657, 0.5573], ["Si", 0.3381, 0.1672, 0.559], ["Si", 0.5038, 0.5012, 0.5509], ["Si", 0.6615, 0.8186, 0.5597], ["Si", 0.4979, 0.9941, 0.5587], ["Si", 0.6709, 0.3453, 0.5576], ["Si", 0.8362, 0.6686, 0.554], ["Si", 0.8293, 0.1667, 0.563], ["C", 0.1673, 0.6685, 0.5452], ["C", 0.3329, 0.9985, 0.5457], ["C", 0.1696, 0.1665, 0.5459], ["C", 0.3339, 0.4993, 0.5446], ["C", 0.501, 0.8301, 0.5452], ["C", 0.5004, 0.332, 0.5439], ["C", 0.6707, 0.6651, 0.5422], ["C", 0.8288, 0.9977, 0.5473], ["C", 0.6652, 0.1697, 0.5472], ["C", 0.8391, 0.5025, 0.544], ["C", 0.0022, 0.8372, 0.5449], ["C", 0.001, 0.3312, 0.5469], ["Si", 0.1669, 0.6675, 0.5069], ["Si", 0.333, 0.9994, 0.5072], ["Si", 0.1667, 0.1664, 0.5072], ["Si", 0.3327, 0.4996, 0.5059], ["Si", 0.5005, 0.8334, 0.5069], ["Si", 0.4997, 0.3321, 0.5057], ["Si", 0.6678, 0.6672, 0.5048], ["Si", 0.8321, 0.0003, 0.5081], ["Si", 0.6669, 0.167, 0.5078], ["Si", 0.8345, 0.5002, 0.506], ["Si", 0.0004, 0.8341, 0.5064], ["Si", 0.9996, 0.3319, 0.5078], ["C", 0.1667, 0.5, 0.4939], ["C", 0.3333, 0.8333, 0.4939], ["C", 0.1667, 1.0, 0.4939], ["C", 0.3333, 0.3333, 0.4939], ["C", 0.5, 0.6667, 0.4939], ["C", 0.5, 0.1667, 0.4939], ["C", 0.6667, 0.5, 0.4939], ["C", 0.8333, 0.8333, 0.4939], ["C", 0.6667, 1.0, 0.4939], ["C", 0.8333, 0.3333, 0.4939], ["C", 0.0, 0.6667, 0.4939], ["C", 0.0, 0.1667, 0.4939], ["Si", 0.1667, 0.5, 0.4553], ["Si", 0.3333, 0.8333, 0.4553], ["Si", 0.1667, 1.0, 0.4553], ["Si", 0.3333, 0.3333, 0.4553], ["Si", 0.5, 0.6667, 0.4553], ["Si", 0.5, 0.1667, 0.4553], ["Si", 0.6667, 0.5, 0.4553], ["Si", 0.8333, 0.8333, 0.4553], ["Si", 0.6667, 1.0, 0.4553], ["Si", 0.8333, 0.3333, 0.4553], ["Si", 0.0, 0.6667, 0.4553], ["Si", 0.0, 0.1667, 0.4553], ["C", 0.1667, 0.6667, 0.4425], ["C", 0.3333, 0.0, 0.4425], ["C", 0.1667, 0.1667, 0.4425], ["C", 0.3333, 0.5, 0.4425], ["C", 0.5, 0.8333, 0.4425], ["C", 0.5, 0.3333, 0.4425], ["C", 0.6667, 0.6667, 0.4425], ["C", 0.8333, 0.0, 0.4425], ["C", 0.6667, 0.1667, 0.4425], ["C", 0.8333, 0.5, 0.4425], ["C", 0.0, 0.8333, 0.4425], ["C", 0.0, 0.3333, 0.4425], ["Si", 0.1667, 0.6667, 0.4041], ["Si", 0.3333, 0.0, 0.4041], ["Si", 0.1667, 0.1667, 0.4041], ["Si", 0.3333, 0.5, 0.4041], ["Si", 0.5, 0.8333, 0.4041], ["Si", 0.5, 0.3333, 0.4041], ["Si", 0.6667, 0.6667, 0.4041], ["Si", 0.8333, 0.0, 0.4041], ["Si", 0.6667, 0.1667, 0.4041], ["Si", 0.8333, 0.5, 0.4041], ["Si", 0.0, 0.8333, 0.4041], ["Si", 0.0, 0.3333, 0.4041], ["C", 1.0, 0.5, 0.3914], ["C", 0.1667, 0.8333, 0.3914], ["C", 0.0, 0.0, 0.3914], ["C", 0.1667, 0.3333, 0.3914], ["C", 0.3333, 0.6667, 0.3914], ["C", 0.3333, 0.1667, 0.3914], ["C", 0.5, 0.5, 0.3914], ["C", 0.6667, 0.8333, 0.3914], ["C", 0.5, 1.0, 0.3914], ["C", 0.6667, 0.3333, 0.3914], ["C", 0.8333, 0.6667, 0.3914], ["C", 0.8333, 0.1667, 0.3914], ["Si", 1.0, 0.5, 0.3528], ["Si", 0.1667, 0.8333, 0.3528], ["Si", 0.0, 0.0, 0.3528], ["Si", 0.1667, 0.3333, 0.3528], ["Si", 0.3333, 0.6667, 0.3528], ["Si", 0.3333, 0.1667, 0.3528], ["Si", 0.5, 0.5, 0.3528], ["Si", 0.6667, 0.8333, 0.3528], ["Si", 0.5, 1.0, 0.3528], ["Si", 0.6667, 0.3333, 0.3528], ["Si", 0.8333, 0.6667, 0.3528], ["Si", 0.8333, 0.1667, 0.3528], ["C", 0.1667, 0.6667, 0.34], ["C", 0.3333, 0.0, 0.34], ["C", 0.1667, 0.1667, 0.34], ["C", 0.3333, 0.5, 0.34], ["C", 0.5, 0.8333, 0.34], ["C", 0.5, 0.3333, 0.34], ["C", 0.6667, 0.6667, 0.34], ["C", 0.8333, 0.0, 0.34], ["C", 0.6667, 0.1667, 0.34], ["C", 0.8333, 0.5, 0.34], ["C", 0.0, 0.8333, 0.34], ["C", 0.0, 0.3333, 0.34], ["H", 0.1667, 0.6667, 0.3182], ["H", 0.3333, 0.0, 0.3182], ["H", 0.1667, 0.1667, 0.3182], ["H", 0.3333, 0.5, 0.3182], ["H", 0.5, 0.8333, 0.3182], ["H", 0.5, 0.3333, 0.3182], ["H", 0.6667, 0.6667, 0.3182], ["H", 0.8333, 0.0, 0.3182], ["H", 0.6667, 0.1667, 0.3182], ["H", 0.8333, 0.5, 0.3182], ["H", 0.0, 0.8333, 0.3182], ["H", 0.0, 0.3333, 0.3182], ["Si", 0.9991, 0.5044, 0.0004], ["Si", 0.1651, 0.8313, 0.007], ["Si", 0.0104, 0.0007, 0.0008], ["Si", 0.1649, 0.3321, 0.9959], ["Si", 0.3311, 0.6647, 0.0002], ["Si", 0.336, 0.1703, 0.0015], ["Si", 0.503, 0.5119, 0.9989], ["Si", 0.6773, 0.8415, 0.9991], ["Si", 0.4954, 0.9944, 0.9963], ["Si", 0.6669, 0.3374, 1.0], ["Si", 0.8346, 0.6708, 0.0005], ["Si", 0.8316, 0.1717, 0.9994], ["C", 0.1672, 0.6654, 0.0143], ["C", 0.3349, 0.0008, 0.0131], ["C", 0.1698, 0.1707, 0.0128], ["C", 0.331, 0.4986, 0.012], ["C", 0.5024, 0.8336, 0.0113], ["C", 0.5018, 0.3404, 0.0123], ["C", 0.6697, 0.6726, 0.0129], ["C", 0.8417, 0.0072, 0.0121], ["C", 0.6613, 0.1653, 0.0117], ["C", 0.833, 0.5025, 0.0132], ["C", 0.9992, 0.8329, 0.0149], ["C", 0.0005, 0.3364, 0.0117], ["Si", 0.1667, 0.6658, 0.0524], ["Si", 0.3344, 0.0003, 0.0518], ["Si", 0.167, 0.1684, 0.0511], ["Si", 0.3327, 0.4991, 0.0506], ["Si", 0.501, 0.8337, 0.0504], ["Si", 0.5004, 0.3353, 0.051], ["Si", 0.6666, 0.6675, 0.0511], ["Si", 0.8348, 0.0015, 0.0509], ["Si", 0.6653, 0.1659, 0.0505], ["Si", 0.8328, 0.4998, 0.0514], ["Si", 0.9994, 0.8332, 0.0526], ["Si", 0.0004, 0.3336, 0.0505], ["C", 0.1667, 0.5, 0.064], ["C", 0.3333, 0.8333, 0.064], ["C", 0.1667, 1.0, 0.064], ["C", 0.3333, 0.3333, 0.064], ["C", 0.5, 0.6667, 0.064], ["C", 0.5, 0.1667, 0.064], ["C", 0.6667, 0.5, 0.064], ["C", 0.8333, 0.8333, 0.064], ["C", 0.6667, 1.0, 0.064], ["C", 0.8333, 0.3333, 0.064], ["C", 0.0, 0.6667, 0.064], ["C", 0.0, 0.1667, 0.064], ["Si", 0.1667, 0.5, 0.1025], ["Si", 0.3333, 0.8333, 0.1025], ["Si", 0.1667, 1.0, 0.1025], ["Si", 0.3333, 0.3333, 0.1025], ["Si", 0.5, 0.6667, 0.1025], ["Si", 0.5, 0.1667, 0.1025], ["Si", 0.6667, 0.5, 0.1025], ["Si", 0.8333, 0.8333, 0.1025], ["Si", 0.6667, 1.0, 0.1025], ["Si", 0.8333, 0.3333, 0.1025], ["Si", 0.0, 0.6667, 0.1025], ["Si", 0.0, 0.1667, 0.1025], ["C", 0.1667, 0.6667, 0.1153], ["C", 0.3333, 0.0, 0.1153], ["C", 0.1667, 0.1667, 0.1153], ["C", 0.3333, 0.5, 0.1153], ["C", 0.5, 0.8333, 0.1153], ["C", 0.5, 0.3333, 0.1153], ["C", 0.6667, 0.6667, 0.1153], ["C", 0.8333, 0.0, 0.1153], ["C", 0.6667, 0.1667, 0.1153], ["C", 0.8333, 0.5, 0.1153], ["C", 0.0, 0.8333, 0.1153], ["C", 0.0, 0.3333, 0.1153], ["Si", 0.1667, 0.6667, 0.1538], ["Si", 0.3333, 0.0, 0.1538], ["Si", 0.1667, 0.1667, 0.1538], ["Si", 0.3333, 0.5, 0.1538], ["Si", 0.5, 0.8333, 0.1538], ["Si", 0.5, 0.3333, 0.1538], ["Si", 0.6667, 0.6667, 0.1538], ["Si", 0.8333, 0.0, 0.1538], ["Si", 0.6667, 0.1667, 0.1538], ["Si", 0.8333, 0.5, 0.1538], ["Si", 0.0, 0.8333, 0.1538], ["Si", 0.0, 0.3333, 0.1538], ["C", 1.0, 0.5, 0.1665], ["C", 0.1667, 0.8333, 0.1665], ["C", 0.0, 0.0, 0.1665], ["C", 0.1667, 0.3333, 0.1665], ["C", 0.3333, 0.6667, 0.1665], ["C", 0.3333, 0.1667, 0.1665], ["C", 0.5, 0.5, 0.1665], ["C", 0.6667, 0.8333, 0.1665], ["C", 0.5, 1.0, 0.1665], ["C", 0.6667, 0.3333, 0.1665], ["C", 0.8333, 0.6667, 0.1665], ["C", 0.8333, 0.1667, 0.1665], ["Si", 1.0, 0.5, 0.205], ["Si", 0.1667, 0.8333, 0.205], ["Si", 0.0, 0.0, 0.205], ["Si", 0.1667, 0.3333, 0.205], ["Si", 0.3333, 0.6667, 0.205], ["Si", 0.3333, 0.1667, 0.205], ["Si", 0.5, 0.5, 0.205], ["Si", 0.6667, 0.8333, 0.205], ["Si", 0.5, 1.0, 0.205], ["Si", 0.6667, 0.3333, 0.205], ["Si", 0.8333, 0.6667, 0.205], ["Si", 0.8333, 0.1667, 0.205], ["C", 0.1667, 0.6667, 0.2179], ["C", 0.3333, 0.0, 0.2179], ["C", 0.1667, 0.1667, 0.2179], ["C", 0.3333, 0.5, 0.2179], ["C", 0.5, 0.8333, 0.2179], ["C", 0.5, 0.3333, 0.2179], ["C", 0.6667, 0.6667, 0.2179], ["C", 0.8333, 0.0, 0.2179], ["C", 0.6667, 0.1667, 0.2179], ["C", 0.8333, 0.5, 0.2179], ["C", 0.0, 0.8333, 0.2179], ["C", 0.0, 0.3333, 0.2179], ["H", 0.1667, 0.6667, 0.2396], ["H", 0.3333, 0.0, 0.2396], ["H", 0.1667, 0.1667, 0.2396], ["H", 0.3333, 0.5, 0.2396], ["H", 0.5, 0.8333, 0.2396], ["H", 0.5, 0.3333, 0.2396], ["H", 0.6667, 0.6667, 0.2396], ["H", 0.8333, 0.0, 0.2396], ["H", 0.6667, 0.1667, 0.2396], ["H", 0.8333, 0.5, 0.2396], ["H", 0.0, 0.8333, 0.2396], ["H", 0.0, 0.3333, 0.2396], ["La", 0.582, 0.0453, 0.8096], ["O", 0.4539, 0.3209, 0.7486], ["N", 0.1552, 0.3226, 0.9608], ["La", 0.5067, 0.7622, 0.9372], ["La", 0.3057, 0.7915, 0.6234], ["La", 0.889, 0.8298, 0.6889], ["La", 0.8482, 0.0479, 0.7456], ["O", 0.3737, 0.0242, 0.6469], ["O", 0.1093, 0.0087, 0.8389], ["O", 0.1959, 0.9686, 0.7507], ["O", 0.9488, 0.9417, 0.8986], ["N", 0.8996, 0.8171, 0.6427], ["O", 0.7014, 0.0045, 0.9126], ["O", 0.3103, 0.3934, 0.837], ["N", 0.635, 0.0223, 0.7635], ["O", 0.7198, 0.4294, 0.7114], ["La", 0.8006, 0.9411, 0.6211], ["La", 0.4124, 0.3805, 0.7932], ["Sc", 0.2768, 0.1652, 0.7301], ["O", 0.281, 0.0859, 0.9143], ["O", 0.578, 0.7053, 0.8788], ["La", 0.6402, 0.2508, 0.7447], ["O", 0.8481, 0.6872, 0.968], ["La", 0.9919, 0.7204, 0.7534], ["O", 0.3339, 0.3861, 0.895], ["La", 0.0156, 0.748, 0.8509], ["La", 0.4401, 0.5263, 0.6122], ["O", 0.4867, 0.9756, 0.5916], ["La", 0.605, 0.1938, 0.6173], ["O", 0.0015, 0.5087, 0.5913], ["La", 0.1353, 0.4105, 0.7521], ["O", 0.3613, 0.1814, 0.5918], ["O", 0.2789, 0.632, 0.9141], ["O", 0.571, 0.575, 0.693], ["La", 0.894, 0.6211, 0.6202], ["O", 0.2156, 0.3084, 0.7152], ["La", 0.2708, 0.9087, 0.6907], ["O", 0.7538, 0.5042, 0.7686], ["O", 0.0878, 0.6427, 0.6478], ["La", 0.0565, 0.2617, 0.8214], ["O", 0.8015, 0.2157, 0.8321], ["O", 0.1682, 0.6456, 0.7606], ["La", 0.7764, 0.9447, 0.8747], ["O", 0.8226, 0.8076, 0.7401], ["La", 0.9345, 0.4832, 0.6866], ["La", 0.4154, 0.7944, 0.753], ["La", 0.545, 0.3457, 0.6768], ["O", 0.8779, 0.0427, 0.6994], ["O", 0.0332, 0.4248, 0.7957], ["La", 0.3093, 0.5678, 0.8709], ["O", 0.0068, 0.5286, 0.9675], ["O", 0.3386, 0.1568, 0.9685], ["O", 0.4178, 0.6699, 0.6433], ["O", 0.9912, 0.2023, 0.8711], ["La", 0.4047, 0.3387, 0.9364], ["O", 0.7006, 0.8603, 0.9661], ["N", 0.5047, 0.2083, 0.8025], ["O", 0.3548, 0.8432, 0.8015], ["O", 0.897, 0.2898, 0.7365], ["La", 0.8282, 0.535, 0.9355], ["O", 0.0225, 0.1481, 0.6434], ["La", 0.3449, 0.5509, 0.6832], ["N", 0.4702, 0.9769, 0.9613], ["La", 0.9339, 0.0767, 0.9404], ["La", 0.5755, 0.4751, 0.8707], ["O", 0.3675, 0.3586, 0.6486], ["O", 0.5094, 0.5363, 0.9658], ["Sc", 0.0669, 0.1919, 0.684], ["La", 0.1862, 0.0812, 0.6273], ["Sc", 0.1664, 0.6476, 0.8048], ["O", 0.0854, 0.3897, 0.6739], ["N", 0.7967, 0.5319, 0.8511], ["La", 0.0257, 0.3537, 0.6239], ["La", 0.2303, 0.9359, 0.9474], ["O", 0.1918, 0.3417, 0.5924], ["Sc", 0.1352, 0.4883, 0.9423], ["O", 0.3092, 0.6556, 0.9673], ["N", 0.7543, 0.3917, 0.6504], ["O", 0.436, 0.1352, 0.71], ["La", 0.6157, 0.5726, 0.7381], ["O", 0.0048, 0.0036, 0.5917], ["O", 0.0359, 0.9864, 0.9682], ["O", 0.0263, 0.7237, 0.7052], ["La", 0.6432, 0.1689, 0.9344], ["O", 0.1435, 0.0433, 0.69], ["N", 0.6252, 0.3786, 0.9087], ["La", 0.8102, 0.435, 0.8084], ["O", 0.4216, 0.5802, 0.7634], ["O", 0.8197, 0.1731, 0.966], ["La", 0.8989, 0.3751, 0.8721], ["O", 0.1531, 0.8316, 0.5925], ["O", 0.6751, 0.388, 0.5897], ["La", 0.2267, 0.0085, 0.7976], ["O", 0.6699, 0.3482, 0.9666], ["N", 0.1075, 0.5724, 0.8491], ["O", 0.3518, 0.7486, 0.707], ["N", 0.1647, 0.2253, 0.7812], ["O", 0.3236, 0.6456, 0.59], ["N", 0.8197, 0.1713, 0.5979], ["La", 0.1756, 0.1466, 0.8778], ["N", 0.037, 0.7344, 0.8045], ["O", 0.9453, 0.4055, 0.9182], ["N", 0.6433, 0.7572, 0.5921]]}, "structure_after_r2scan": {"lattice_angstrom": [[9.228, 5.328, 0.0], [-9.228, 5.328, 0.0], [0.0, 0.0, 49.124]], "sites_fractional": [["Si", 0.0046, 0.5016, 0.5591], ["Si", 0.1655, 0.8343, 0.5593], ["Si", 0.9996, 0.0016, 0.5589], ["Si", 0.1694, 0.3317, 0.5594], ["Si", 0.332, 0.6651, 0.5576], ["Si", 0.3385, 0.1693, 0.5593], ["Si", 0.5131, 0.5167, 0.5533], ["Si", 0.6599, 0.8134, 0.5575], ["Si", 0.4957, 0.9916, 0.559], ["Si", 0.6682, 0.3424, 0.5583], ["Si", 0.8348, 0.6696, 0.5498], ["Si", 0.8264, 0.1649, 0.5633], ["C", 0.1672, 0.6686, 0.5453], ["C", 0.3332, 0.9999, 0.5458], ["C", 0.1688, 0.1663, 0.546], ["C", 0.3353, 0.5002, 0.5451], ["C", 0.5004, 0.8293, 0.545], ["C", 0.5018, 0.3397, 0.5453], ["C", 0.6739, 0.6685, 0.5392], ["C", 0.8281, 0.9962, 0.5477], ["C", 0.6633, 0.1681, 0.5473], ["C", 0.8376, 0.5021, 0.5448], ["C", 0.0019, 0.8369, 0.5449], ["C", 0.9999, 0.331, 0.5471], ["Si", 0.1673, 0.6673, 0.5071], ["Si", 0.3332, 0.9996, 0.5074], ["Si", 0.1667, 0.1666, 0.5074], ["Si", 0.3332, 0.4993, 0.5064], ["Si", 0.5003, 0.8333, 0.5069], ["Si", 0.4995, 0.3339, 0.5065], ["Si", 0.6674, 0.667, 0.503], ["Si", 0.8316, 0.9999, 0.508], ["Si", 0.666, 0.1666, 0.508], ["Si", 0.8343, 0.4998, 0.5059], ["Si", 0.0008, 0.8344, 0.506], ["Si", 0.9997, 0.332, 0.508], ["C", 0.1667, 0.5, 0.4939], ["C", 0.3333, 0.8333, 0.4939], ["C", 0.1667, 1.0, 0.4939], ["C", 0.3333, 0.3333, 0.4939], ["C", 0.5, 0.6667, 0.4939], ["C", 0.5, 0.1667, 0.4939], ["C", 0.6667, 0.5, 0.4939], ["C", 0.8333, 0.8333, 0.4939], ["C", 0.6667, 1.0, 0.4939], ["C", 0.8333, 0.3333, 0.4939], ["C", 0.0, 0.6667, 0.4939], ["C", 0.0, 0.1667, 0.4939], ["Si", 0.1667, 0.5, 0.4553], ["Si", 0.3333, 0.8333, 0.4553], ["Si", 0.1667, 1.0, 0.4553], ["Si", 0.3333, 0.3333, 0.4553], ["Si", 0.5, 0.6667, 0.4553], ["Si", 0.5, 0.1667, 0.4553], ["Si", 0.6667, 0.5, 0.4553], ["Si", 0.8333, 0.8333, 0.4553], ["Si", 0.6667, 1.0, 0.4553], ["Si", 0.8333, 0.3333, 0.4553], ["Si", 0.0, 0.6667, 0.4553], ["Si", 0.0, 0.1667, 0.4553], ["C", 0.1667, 0.6667, 0.4425], ["C", 0.3333, 0.0, 0.4425], ["C", 0.1667, 0.1667, 0.4425], ["C", 0.3333, 0.5, 0.4425], ["C", 0.5, 0.8333, 0.4425], ["C", 0.5, 0.3333, 0.4425], ["C", 0.6667, 0.6667, 0.4425], ["C", 0.8333, 0.0, 0.4425], ["C", 0.6667, 0.1667, 0.4425], ["C", 0.8333, 0.5, 0.4425], ["C", 0.0, 0.8333, 0.4425], ["C", 0.0, 0.3333, 0.4425], ["Si", 0.1667, 0.6667, 0.4041], ["Si", 0.3333, 0.0, 0.4041], ["Si", 0.1667, 0.1667, 0.4041], ["Si", 0.3333, 0.5, 0.4041], ["Si", 0.5, 0.8333, 0.4041], ["Si", 0.5, 0.3333, 0.4041], ["Si", 0.6667, 0.6667, 0.4041], ["Si", 0.8333, 0.0, 0.4041], ["Si", 0.6667, 0.1667, 0.4041], ["Si", 0.8333, 0.5, 0.4041], ["Si", 0.0, 0.8333, 0.4041], ["Si", 0.0, 0.3333, 0.4041], ["C", 1.0, 0.5, 0.3914], ["C", 0.1667, 0.8333, 0.3914], ["C", 0.0, 0.0, 0.3914], ["C", 0.1667, 0.3333, 0.3914], ["C", 0.3333, 0.6667, 0.3914], ["C", 0.3333, 0.1667, 0.3914], ["C", 0.5, 0.5, 0.3914], ["C", 0.6667, 0.8333, 0.3914], ["C", 0.5, 1.0, 0.3914], ["C", 0.6667, 0.3333, 0.3914], ["C", 0.8333, 0.6667, 0.3914], ["C", 0.8333, 0.1667, 0.3914], ["Si", 1.0, 0.5, 0.3528], ["Si", 0.1667, 0.8333, 0.3528], ["Si", 0.0, 0.0, 0.3528], ["Si", 0.1667, 0.3333, 0.3528], ["Si", 0.3333, 0.6667, 0.3528], ["Si", 0.3333, 0.1667, 0.3528], ["Si", 0.5, 0.5, 0.3528], ["Si", 0.6667, 0.8333, 0.3528], ["Si", 0.5, 1.0, 0.3528], ["Si", 0.6667, 0.3333, 0.3528], ["Si", 0.8333, 0.6667, 0.3528], ["Si", 0.8333, 0.1667, 0.3528], ["C", 0.1667, 0.6667, 0.34], ["C", 0.3333, 0.0, 0.34], ["C", 0.1667, 0.1667, 0.34], ["C", 0.3333, 0.5, 0.34], ["C", 0.5, 0.8333, 0.34], ["C", 0.5, 0.3333, 0.34], ["C", 0.6667, 0.6667, 0.34], ["C", 0.8333, 0.0, 0.34], ["C", 0.6667, 0.1667, 0.34], ["C", 0.8333, 0.5, 0.34], ["C", 0.0, 0.8333, 0.34], ["C", 0.0, 0.3333, 0.34], ["H", 0.1667, 0.6667, 0.3182], ["H", 0.3333, 0.0, 0.3182], ["H", 0.1667, 0.1667, 0.3182], ["H", 0.3333, 0.5, 0.3182], ["H", 0.5, 0.8333, 0.3182], ["H", 0.5, 0.3333, 0.3182], ["H", 0.6667, 0.6667, 0.3182], ["H", 0.8333, 0.0, 0.3182], ["H", 0.6667, 0.1667, 0.3182], ["H", 0.8333, 0.5, 0.3182], ["H", 0.0, 0.8333, 0.3182], ["H", 0.0, 0.3333, 0.3182], ["Si", 0.9975, 0.5026, 0.0003], ["Si", 0.1651, 0.8315, 0.0105], ["Si", 0.0086, 0.0018, 0.0007], ["Si", 0.1637, 0.3304, 0.9961], ["Si", 0.3307, 0.6636, 0.0002], ["Si", 0.3345, 0.1707, 0.0014], ["Si", 0.5023, 0.5105, 0.9989], ["Si", 0.6765, 0.8393, 0.999], ["Si", 0.4944, 0.9923, 0.9964], ["Si", 0.6659, 0.3357, 0.9998], ["Si", 0.8346, 0.6686, 0.0001], ["Si", 0.8292, 0.1703, 0.9991], ["C", 0.1665, 0.6655, 0.0141], ["C", 0.3338, 0.0003, 0.013], ["C", 0.1686, 0.1698, 0.0131], ["C", 0.3304, 0.4979, 0.0121], ["C", 0.5018, 0.832, 0.0113], ["C", 0.5011, 0.3393, 0.0122], ["C", 0.6701, 0.6712, 0.0127], ["C", 0.84, 0.0062, 0.012], ["C", 0.6601, 0.1641, 0.0117], ["C", 0.8322, 0.501, 0.0131], ["C", 0.9991, 0.833, 0.0146], ["C", 0.9992, 0.3352, 0.0116], ["Si", 0.1666, 0.6651, 0.0526], ["Si", 0.3347, 0.0008, 0.0522], ["Si", 0.1668, 0.1687, 0.0511], ["Si", 0.3328, 0.4989, 0.0505], ["Si", 0.5013, 0.8332, 0.0503], ["Si", 0.5002, 0.3354, 0.0508], ["Si", 0.6666, 0.6669, 0.0509], ["Si", 0.8348, 0.0018, 0.0507], ["Si", 0.6653, 0.1655, 0.0504], ["Si", 0.8323, 0.4992, 0.0512], ["Si", 0.9986, 0.8331, 0.0528], ["Si", 0.9997, 0.3331, 0.0503], ["C", 0.1667, 0.5, 0.064], ["C", 0.3333, 0.8333, 0.064], ["C", 0.1667, 1.0, 0.064], ["C", 0.3333, 0.3333, 0.064], ["C", 0.5, 0.6667, 0.064], ["C", 0.5, 0.1667, 0.064], ["C", 0.6667, 0.5, 0.064], ["C", 0.8333, 0.8333, 0.064], ["C", 0.6667, 1.0, 0.064], ["C", 0.8333, 0.3333, 0.064], ["C", 0.0, 0.6667, 0.064], ["C", 0.0, 0.1667, 0.064], ["Si", 0.1667, 0.5, 0.1025], ["Si", 0.3333, 0.8333, 0.1025], ["Si", 0.1667, 1.0, 0.1025], ["Si", 0.3333, 0.3333, 0.1025], ["Si", 0.5, 0.6667, 0.1025], ["Si", 0.5, 0.1667, 0.1025], ["Si", 0.6667, 0.5, 0.1025], ["Si", 0.8333, 0.8333, 0.1025], ["Si", 0.6667, 1.0, 0.1025], ["Si", 0.8333, 0.3333, 0.1025], ["Si", 0.0, 0.6667, 0.1025], ["Si", 0.0, 0.1667, 0.1025], ["C", 0.1667, 0.6667, 0.1153], ["C", 0.3333, 0.0, 0.1153], ["C", 0.1667, 0.1667, 0.1153], ["C", 0.3333, 0.5, 0.1153], ["C", 0.5, 0.8333, 0.1153], ["C", 0.5, 0.3333, 0.1153], ["C", 0.6667, 0.6667, 0.1153], ["C", 0.8333, 0.0, 0.1153], ["C", 0.6667, 0.1667, 0.1153], ["C", 0.8333, 0.5, 0.1153], ["C", 0.0, 0.8333, 0.1153], ["C", 0.0, 0.3333, 0.1153], ["Si", 0.1667, 0.6667, 0.1538], ["Si", 0.3333, 0.0, 0.1538], ["Si", 0.1667, 0.1667, 0.1538], ["Si", 0.3333, 0.5, 0.1538], ["Si", 0.5, 0.8333, 0.1538], ["Si", 0.5, 0.3333, 0.1538], ["Si", 0.6667, 0.6667, 0.1538], ["Si", 0.8333, 0.0, 0.1538], ["Si", 0.6667, 0.1667, 0.1538], ["Si", 0.8333, 0.5, 0.1538], ["Si", 0.0, 0.8333, 0.1538], ["Si", 0.0, 0.3333, 0.1538], ["C", 1.0, 0.5, 0.1665], ["C", 0.1667, 0.8333, 0.1665], ["C", 0.0, 0.0, 0.1665], ["C", 0.1667, 0.3333, 0.1665], ["C", 0.3333, 0.6667, 0.1665], ["C", 0.3333, 0.1667, 0.1665], ["C", 0.5, 0.5, 0.1665], ["C", 0.6667, 0.8333, 0.1665], ["C", 0.5, 1.0, 0.1665], ["C", 0.6667, 0.3333, 0.1665], ["C", 0.8333, 0.6667, 0.1665], ["C", 0.8333, 0.1667, 0.1665], ["Si", 1.0, 0.5, 0.205], ["Si", 0.1667, 0.8333, 0.205], ["Si", 0.0, 0.0, 0.205], ["Si", 0.1667, 0.3333, 0.205], ["Si", 0.3333, 0.6667, 0.205], ["Si", 0.3333, 0.1667, 0.205], ["Si", 0.5, 0.5, 0.205], ["Si", 0.6667, 0.8333, 0.205], ["Si", 0.5, 1.0, 0.205], ["Si", 0.6667, 0.3333, 0.205], ["Si", 0.8333, 0.6667, 0.205], ["Si", 0.8333, 0.1667, 0.205], ["C", 0.1667, 0.6667, 0.2179], ["C", 0.3333, 0.0, 0.2179], ["C", 0.1667, 0.1667, 0.2179], ["C", 0.3333, 0.5, 0.2179], ["C", 0.5, 0.8333, 0.2179], ["C", 0.5, 0.3333, 0.2179], ["C", 0.6667, 0.6667, 0.2179], ["C", 0.8333, 0.0, 0.2179], ["C", 0.6667, 0.1667, 0.2179], ["C", 0.8333, 0.5, 0.2179], ["C", 0.0, 0.8333, 0.2179], ["C", 0.0, 0.3333, 0.2179], ["H", 0.1667, 0.6667, 0.2396], ["H", 0.3333, 0.0, 0.2396], ["H", 0.1667, 0.1667, 0.2396], ["H", 0.3333, 0.5, 0.2396], ["H", 0.5, 0.8333, 0.2396], ["H", 0.5, 0.3333, 0.2396], ["H", 0.6667, 0.6667, 0.2396], ["H", 0.8333, 0.0, 0.2396], ["H", 0.6667, 0.1667, 0.2396], ["H", 0.8333, 0.5, 0.2396], ["H", 0.0, 0.8333, 0.2396], ["H", 0.0, 0.3333, 0.2396], ["La", 0.5645, 0.0188, 0.8114], ["O", 0.4337, 0.3016, 0.749], ["N", 0.1531, 0.3176, 0.9611], ["La", 0.5022, 0.7636, 0.938], ["La", 0.2787, 0.7727, 0.6232], ["La", 0.8579, 0.8059, 0.689], ["La", 0.8282, 0.0284, 0.7457], ["O", 0.3506, 0.0045, 0.6472], ["O", 0.0816, 0.9946, 0.8374], ["O", 0.182, 0.9393, 0.7505], ["O", 0.9448, 0.9403, 0.8996], ["N", 0.8475, 0.7759, 0.6428], ["O", 0.6904, 0.9973, 0.9114], ["O", 0.2912, 0.3625, 0.8358], ["N", 0.6168, 0.0016, 0.7655], ["O", 0.6987, 0.4145, 0.7128], ["La", 0.7922, 0.9225, 0.6187], ["La", 0.4026, 0.358, 0.7935], ["Sc", 0.2494, 0.1453, 0.7329], ["O", 0.2938, 0.0658, 0.9143], ["O", 0.5781, 0.6952, 0.8735], ["La", 0.6164, 0.2271, 0.7455], ["O", 0.8566, 0.6867, 0.9677], ["La", 0.9678, 0.6929, 0.7536], ["O", 0.3333, 0.36, 0.8934], ["La", 0.9963, 0.7236, 0.8507], ["La", 0.4237, 0.5102, 0.6143], ["O", 0.4796, 0.9658, 0.5918], ["La", 0.5923, 0.1791, 0.6182], ["O", 0.0024, 0.5084, 0.5919], ["La", 0.1162, 0.3874, 0.7536], ["O", 0.3607, 0.1816, 0.5922], ["O", 0.2889, 0.602, 0.9143], ["O", 0.5416, 0.5529, 0.6938], ["La", 0.866, 0.591, 0.6217], ["O", 0.1887, 0.2842, 0.7158], ["La", 0.2449, 0.8915, 0.6922], ["O", 0.7303, 0.4852, 0.7703], ["O", 0.0624, 0.6177, 0.6479], ["La", 0.0425, 0.217, 0.8212], ["O", 0.7867, 0.1611, 0.8366], ["O", 0.1433, 0.6172, 0.7623], ["La", 0.7718, 0.9404, 0.8733], ["O", 0.8038, 0.7882, 0.7405], ["La", 0.9115, 0.4614, 0.6878], ["La", 0.3902, 0.7759, 0.7541], ["La", 0.5191, 0.3241, 0.679], ["O", 0.8496, 0.0214, 0.6998], ["O", 0.0192, 0.394, 0.7987], ["La", 0.305, 0.544, 0.8698], ["O", 0.0082, 0.5273, 0.9675], ["O", 0.3364, 0.1563, 0.9685], ["O", 0.3826, 0.6412, 0.6442], ["O", 0.0091, 0.2051, 0.8731], ["La", 0.401, 0.3385, 0.9366], ["O", 0.6986, 0.8569, 0.9661], ["N", 0.5075, 0.1962, 0.803], ["O", 0.3325, 0.8237, 0.8021], ["O", 0.8765, 0.2749, 0.7377], ["La", 0.8301, 0.5296, 0.9353], ["O", 0.9974, 0.1216, 0.6434], ["La", 0.3166, 0.5327, 0.6852], ["N", 0.4625, 0.9701, 0.9618], ["La", 0.9241, 0.074, 0.9397], ["La", 0.5739, 0.4547, 0.87], ["O", 0.3419, 0.3278, 0.6481], ["O", 0.5077, 0.5341, 0.9658], ["Sc", 0.0404, 0.1673, 0.6844], ["La", 0.1865, 0.0827, 0.6275], ["Sc", 0.1488, 0.6229, 0.8064], ["O", 0.0613, 0.3658, 0.6739], ["N", 0.7882, 0.4994, 0.8504], ["La", 0.0128, 0.3393, 0.6244], ["La", 0.2194, 0.9305, 0.9489], ["O", 0.1861, 0.3363, 0.5927], ["Sc", 0.1344, 0.4807, 0.9426], ["O", 0.3041, 0.6525, 0.9675], ["N", 0.7304, 0.3713, 0.6514], ["O", 0.4139, 0.1168, 0.7111], ["La", 0.5947, 0.554, 0.7388], ["O", 0.9999, 0.9946, 0.5917], ["O", 0.0317, 0.9877, 0.9681], ["O", 0.0003, 0.7024, 0.7052], ["La", 0.626, 0.1619, 0.9337], ["O", 0.1158, 0.021, 0.6903], ["N", 0.6229, 0.3755, 0.9098], ["La", 0.7909, 0.402, 0.8076], ["O", 0.3995, 0.5607, 0.7633], ["O", 0.8124, 0.169, 0.9659], ["La", 0.9022, 0.3598, 0.8719], ["O", 0.1482, 0.8315, 0.5921], ["O", 0.674, 0.3797, 0.5907], ["La", 0.2062, 0.9788, 0.7972], ["O", 0.6685, 0.3448, 0.9665], ["N", 0.1095, 0.5742, 0.8508], ["O", 0.3273, 0.7298, 0.7081], ["N", 0.1544, 0.1916, 0.7792], ["O", 0.3257, 0.6455, 0.5902], ["N", 0.8112, 0.163, 0.598], ["La", 0.1721, 0.1239, 0.8781], ["N", 0.0183, 0.7112, 0.8049], ["O", 0.9461, 0.3971, 0.9181], ["N", 0.6292, 0.708, 0.5875]]}, "definitions": "The barrier for holes is the channel's valence edge less the insulator's, and that for electrons is the insulator's conduction edge less the channel's. By our own rule, the glass's valence edge passes over one filled level for every 20 anions, which in oxides usually puts it 0.2 to 0.7 eV under the highest, and with nitrogen can put it further. Its conduction edge passes over up to as many empty levels that are spread over fewer than ten atoms.", "run_times": ["r²SCAN and HSE06 on the channel's crystal (8 atoms): 8 s on 16 vCPUs (Intel Xeon).", "melt, quench and vibrations of the glass with PET-MAD, 6 runs (92 atoms): 1,493 to 1,580 s each on 4 vCPUs (AMD EPYC).", "r²SCAN relaxation of the glass in the DFT code, 6 runs (92 atoms): 249 to 747 s each on 16 vCPUs (AMD EPYC, Intel Xeon).", "levels of the glass in the DFT code, once with HSE06 and twice with dielectric-dependent PBE0, 6 runs (92 atoms): 270 to 1,005 s each on 16 vCPUs (AMD EPYC, Intel Xeon).", "melt and quench of the insulator on the channel with PET-MAD, 10 runs (271 atoms): 1,049 to 1,823 s each on 16 vCPUs (AMD EPYC).", "r²SCAN relaxation of the stack in the DFT code, 10 runs (367 atoms): 243 to 1,131 s each on 16 vCPUs (AMD EPYC, Intel Xeon)."]}